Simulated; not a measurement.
{"series": "Ions by the loss of OPh from MCl3(OPh), in the gas", "what_changes": "the central atom, M", "about": "These values are gathered from the members' own records, and the series may have further members that aren't given here. A pair of members is compared in the methods that have both. The methods disagree on it if two put it in opposite orders, each by more than any stated margin, and it's otherwise too close to tell if one is within that margin. Signs are counted likewise. A percentage is null where the mean size is within the margin. Agreement between methods doesn't show that they're right.", "quantities": [{"quantity": "the threshold at 0 K of dissociative attachment, with the electron on what is lost, in eV", "methods_and_checks": ["A threshold is the least energy that an electron has to bring for the parts at rest, with no barrier or resonance calculated, and a negative one means that the step gives out energy. Single points in PySCF, in a triple-zeta basis with diffuse functions (quadruple zeta for CCSD(T)), on ωB97X-D3(BJ) structures, with a shared spin–orbit shift and, unless the value is vertical, zero-point energy. A member may never have been made. Each ion has the lowest form that any start reached. Other isomers weren't searched for, and may lie lower. Thresholds of attachment aren't checked against measurements."], "members": [{"member": "e⁻ + TiCl3(OPh) → TiCl3 + OPh⁻", "ωB97M-V": 0.84, "PBE0-D3(BJ)": 1.01, "r²SCAN-D4": 1.27, "B2GP-PLYP-D3(BJ)": 1.3}, {"member": "e⁻ + ZrCl3(OPh) → ZrCl3 + OPh⁻", "ωB97M-V": 1.99, "PBE0-D3(BJ)": 1.96, "r²SCAN-D4": 1.94, "B2GP-PLYP-D3(BJ)": 2.13}, {"member": "e⁻ + HfCl3(OPh) → HfCl3 + OPh⁻", "ωB97M-V": 2.39, "PBE0-D3(BJ)": 2.32, "r²SCAN-D4": 2.29, "B2GP-PLYP-D3(BJ)": 2.49}, {"member": "e⁻ + SiCl3(OPh) → SiCl3 + OPh⁻", "ωB97M-V": 2.04, "PBE0-D3(BJ)": 1.79, "r²SCAN-D4": 1.71, "B2GP-PLYP-D3(BJ)": 1.98}, {"member": "e⁻ + GeCl3(OPh) → GeCl3 + OPh⁻", "ωB97M-V": 0.62, "PBE0-D3(BJ)": 0.51, "r²SCAN-D4": 0.43, "B2GP-PLYP-D3(BJ)": 0.71}, {"member": "e⁻ + SnCl3(OPh) → SnCl3 + OPh⁻", "ωB97M-V": 0.13, "PBE0-D3(BJ)": 0.01, "r²SCAN-D4": -0.06, "B2GP-PLYP-D3(BJ)": 0.16}], "agreement": {"margin": 0.05, "all methods": {"on_each_member's_sign": {"agree": 5, "disagree": 1}, "on_each_pair's_order": {"agree": 14, "disagree": 0, "too_close_to_tell": 1}}, "PBE0-D3(BJ) against ωB97M-V": {"on_each_member's_sign": {"agree": 5, "disagree": 0, "too_close_to_tell": 1}, "on_each_pair's_order": {"agree": 14, "disagree": 0, "too_close_to_tell": 1}, "mean_difference": -0.0683, "mean_absolute_difference_as_percent_of_the_mean_size": 9.4, "mean_absolute_difference_in_changes_between_members_as_percent_of_their_mean_size": 14.4}, "r²SCAN-D4 against ωB97M-V": {"on_each_member's_sign": {"agree": 5, "disagree": 1}, "on_each_pair's_order": {"agree": 14, "disagree": 0, "too_close_to_tell": 1}, "mean_difference": -0.0717, "mean_absolute_difference_as_percent_of_the_mean_size": 16.1, "mean_absolute_difference_in_changes_between_members_as_percent_of_their_mean_size": 25.8}, "B2GP-PLYP-D3(BJ) against ωB97M-V": {"on_each_member's_sign": {"agree": 6, "disagree": 0}, "on_each_pair's_order": {"agree": 14, "disagree": 0, "too_close_to_tell": 1}, "mean_difference": 0.127, "mean_absolute_difference_as_percent_of_the_mean_size": 11.0, "mean_absolute_difference_in_changes_between_members_as_percent_of_their_mean_size": 17.6}}}, {"quantity": "the threshold at 0 K of dissociative ionisation, in eV", "methods_and_checks": ["A threshold is the least energy that an electron has to bring for the parts at rest, with no barrier or resonance calculated, and a negative one means that the step gives out energy. Single points in PySCF, in a triple-zeta basis with diffuse functions (quadruple zeta for CCSD(T)), on ωB97X-D3(BJ) structures, with a shared spin–orbit shift and, unless the value is vertical, zero-point energy. A member may never have been made. Each ion has the lowest form that any start reached. Other isomers weren't searched for, and may lie lower. The check that follows covers only the members that are marked as within it. On 16 measured thresholds of dissociative ionisation (of halomethanes, three hydrides and three carbonyls), ωB97M-V is off by a mean of 0.25 eV (2.1%), which passes the limit of 3% that was set beforehand, as do its trends."], "members": [{"member": "e⁻ + TiCl3(OPh) → TiCl3⁺ + OPh + 2 e⁻", "note": "In the reference determinant of B2GP-PLYP-D3(BJ), OPh is a mixture of spins (⟨S²⟩ is 0.97, against 0.75 for a pure doublet), which makes B2GP-PLYP-D3(BJ) less sure.", "ωB97M-V": 12.21, "PBE0-D3(BJ)": 12.14, "r²SCAN-D4": 12.1, "B2GP-PLYP-D3(BJ)": 12.46}, {"member": "e⁻ + ZrCl3(OPh) → ZrCl3⁺ + OPh + 2 e⁻", "note": "In the reference determinant of B2GP-PLYP-D3(BJ), OPh is a mixture of spins (⟨S²⟩ is 0.97, against 0.75 for a pure doublet), which makes B2GP-PLYP-D3(BJ) less sure.", "ωB97M-V": 12.07, "PBE0-D3(BJ)": 11.93, "r²SCAN-D4": 11.87, "B2GP-PLYP-D3(BJ)": 12.36}, {"member": "e⁻ + HfCl3(OPh) → HfCl3⁺ + OPh + 2 e⁻", "note": "In the reference determinant of B2GP-PLYP-D3(BJ), OPh is a mixture of spins (⟨S²⟩ is 0.97, against 0.75 for a pure doublet), which makes B2GP-PLYP-D3(BJ) less sure.", "ωB97M-V": 12.37, "PBE0-D3(BJ)": 12.23, "r²SCAN-D4": 12.22, "B2GP-PLYP-D3(BJ)": 12.64}, {"member": "e⁻ + SiCl3(OPh) → SiCl3⁺ + OPh + 2 e⁻", "note": "In the reference determinant of B2GP-PLYP-D3(BJ), OPh is a mixture of spins (⟨S²⟩ is 0.97, against 0.75 for a pure doublet), which makes B2GP-PLYP-D3(BJ) less sure.", "ωB97M-V": 11.99, "PBE0-D3(BJ)": 11.9, "r²SCAN-D4": 11.84, "B2GP-PLYP-D3(BJ)": 12.21}, {"member": "e⁻ + GeCl3(OPh) → GeCl3⁺ + OPh + 2 e⁻", "note": "In the reference determinant of B2GP-PLYP-D3(BJ), OPh is a mixture of spins (⟨S²⟩ is 0.97, against 0.75 for a pure doublet), which makes B2GP-PLYP-D3(BJ) less sure.", "ωB97M-V": 11.31, "PBE0-D3(BJ)": 11.2, "r²SCAN-D4": 11.18, "B2GP-PLYP-D3(BJ)": 11.57}, {"member": "e⁻ + SnCl3(OPh) → SnCl3⁺ + OPh + 2 e⁻", "note": "In the reference determinant of B2GP-PLYP-D3(BJ), OPh is a mixture of spins (⟨S²⟩ is 0.97, against 0.75 for a pure doublet), which makes B2GP-PLYP-D3(BJ) less sure.", "ωB97M-V": 10.99, "PBE0-D3(BJ)": 10.87, "r²SCAN-D4": 10.88, "B2GP-PLYP-D3(BJ)": 11.24}], "agreement": {"margin": 0.05, "all methods": {"on_each_member's_sign": {"agree": 6, "disagree": 0}, "on_each_pair's_order": {"agree": 14, "disagree": 0, "too_close_to_tell": 1}}, "PBE0-D3(BJ) against ωB97M-V": {"on_each_member's_sign": {"agree": 6, "disagree": 0}, "on_each_pair's_order": {"agree": 14, "disagree": 0, "too_close_to_tell": 1}, "mean_difference": -0.112, "mean_absolute_difference_as_percent_of_the_mean_size": 0.9, "mean_absolute_difference_in_changes_between_members_as_percent_of_their_mean_size": 5.3}, "r²SCAN-D4 against ωB97M-V": {"on_each_member's_sign": {"agree": 6, "disagree": 0}, "on_each_pair's_order": {"agree": 14, "disagree": 0, "too_close_to_tell": 1}, "mean_difference": -0.142, "mean_absolute_difference_as_percent_of_the_mean_size": 1.2, "mean_absolute_difference_in_changes_between_members_as_percent_of_their_mean_size": 6.1}, "B2GP-PLYP-D3(BJ) against ωB97M-V": {"on_each_member's_sign": {"agree": 6, "disagree": 0}, "on_each_pair's_order": {"agree": 15, "disagree": 0}, "mean_difference": 0.257, "mean_absolute_difference_as_percent_of_the_mean_size": 2.2, "mean_absolute_difference_in_changes_between_members_as_percent_of_their_mean_size": 4.3}}}, {"quantity": "the threshold at 0 K of dissociative attachment, with the electron on what remains, in eV", "methods_and_checks": ["A threshold is the least energy that an electron has to bring for the parts at rest, with no barrier or resonance calculated, and a negative one means that the step gives out energy. Single points in PySCF, in a triple-zeta basis with diffuse functions (quadruple zeta for CCSD(T)), on ωB97X-D3(BJ) structures, with a shared spin–orbit shift and, unless the value is vertical, zero-point energy. A member may never have been made. Each ion has the lowest form that any start reached. Other isomers weren't searched for, and may lie lower. Thresholds of attachment aren't checked against measurements."], "members": [{"member": "e⁻ + TiCl3(OPh) → TiCl3⁻ + OPh", "note": "In the reference determinant of B2GP-PLYP-D3(BJ), OPh is a mixture of spins (⟨S²⟩ is 0.97, against 0.75 for a pure doublet), which makes B2GP-PLYP-D3(BJ) less sure.", "ωB97M-V": 0.86, "PBE0-D3(BJ)": 1.13, "r²SCAN-D4": 1.59, "B2GP-PLYP-D3(BJ)": 1.7}, {"member": "e⁻ + ZrCl3(OPh) → ZrCl3⁻ + OPh", "note": "The methods disagree on the spin of ZrCl3⁻: the triplet is lower in PBE0-D3(BJ), by up to 0.02 eV. The relaxed ZrCl3⁻ is taken as the singlet in every method. In the reference determinant of B2GP-PLYP-D3(BJ), ZrCl3⁻ is a mixture of spins (⟨S²⟩ is 0.62, against 0.00 for a pure singlet), which makes B2GP-PLYP-D3(BJ) less sure. Its own record has more doubts.", "ωB97M-V": 2.76, "PBE0-D3(BJ)": 2.83, "r²SCAN-D4": 2.81, "B2GP-PLYP-D3(BJ)": 3.23}, {"member": "e⁻ + HfCl3(OPh) → HfCl3⁻ + OPh", "note": "In the reference determinant of B2GP-PLYP-D3(BJ), OPh is a mixture of spins (⟨S²⟩ is 0.97, against 0.75 for a pure doublet), which makes B2GP-PLYP-D3(BJ) less sure.", "ωB97M-V": 3.25, "PBE0-D3(BJ)": 3.28, "r²SCAN-D4": 3.34, "B2GP-PLYP-D3(BJ)": 3.56}, {"member": "e⁻ + SiCl3(OPh) → SiCl3⁻ + OPh", "note": "In the reference determinant of B2GP-PLYP-D3(BJ), OPh is a mixture of spins (⟨S²⟩ is 0.97, against 0.75 for a pure doublet), which makes B2GP-PLYP-D3(BJ) less sure.", "ωB97M-V": 1.22, "PBE0-D3(BJ)": 1.15, "r²SCAN-D4": 1.17, "B2GP-PLYP-D3(BJ)": 1.53}, {"member": "e⁻ + GeCl3(OPh) → GeCl3⁻ + OPh", "note": "In the reference determinant of B2GP-PLYP-D3(BJ), OPh is a mixture of spins (⟨S²⟩ is 0.97, against 0.75 for a pure doublet), which makes B2GP-PLYP-D3(BJ) less sure.", "ωB97M-V": -1.06, "PBE0-D3(BJ)": -1.07, "r²SCAN-D4": -1.13, "B2GP-PLYP-D3(BJ)": -0.7}, {"member": "e⁻ + SnCl3(OPh) → SnCl3⁻ + OPh", "note": "In the reference determinant of B2GP-PLYP-D3(BJ), OPh is a mixture of spins (⟨S²⟩ is 0.97, against 0.75 for a pure doublet), which makes B2GP-PLYP-D3(BJ) less sure.", "ωB97M-V": -1.77, "PBE0-D3(BJ)": -1.82, "r²SCAN-D4": -1.88, "B2GP-PLYP-D3(BJ)": -1.57}], "agreement": {"margin": 0.05, "all methods": {"on_each_member's_sign": {"agree": 6, "disagree": 0}, "on_each_pair's_order": {"agree": 14, "disagree": 1}}, "PBE0-D3(BJ) against ωB97M-V": {"on_each_member's_sign": {"agree": 6, "disagree": 0}, "on_each_pair's_order": {"agree": 14, "disagree": 0, "too_close_to_tell": 1}, "mean_difference": 0.04, "mean_absolute_difference_as_percent_of_the_mean_size": 4.6, "mean_absolute_difference_in_changes_between_members_as_percent_of_their_mean_size": 5.7}, "r²SCAN-D4 against ωB97M-V": {"on_each_member's_sign": {"agree": 6, "disagree": 0}, "on_each_pair's_order": {"agree": 14, "disagree": 1}, "mean_difference": 0.107, "mean_absolute_difference_as_percent_of_the_mean_size": 10.1, "mean_absolute_difference_in_changes_between_members_as_percent_of_their_mean_size": 12.9}, "B2GP-PLYP-D3(BJ) against ωB97M-V": {"on_each_member's_sign": {"agree": 6, "disagree": 0}, "on_each_pair's_order": {"agree": 14, "disagree": 1}, "mean_difference": 0.415, "mean_absolute_difference_as_percent_of_the_mean_size": 22.8, "mean_absolute_difference_in_changes_between_members_as_percent_of_their_mean_size": 10.1}}}]}